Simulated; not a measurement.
{"formula": "NaTl2F7", "space_group": "R-3m", "property": "spin–orbit splittings at the band edges", "method": {"name": "r²SCAN with spin–orbit coupling", "program": "dft", "known_error": "In our tests on 11 semiconductors with no atom heavier than tellurium, r²SCAN's split-off energies were typically 5% under the measured ones (in Carrier and Wei, arXiv:cond-mat/0403409), while its gaps are usually too narrow, and its spin splittings have had only one test against measurement (Sakano et al., arXiv:1205.3005)."}, "notes": ["The bands, and so the gap, were made self-consistent with spin–orbit coupling, with no atom moved.", "The crystal has an inversion, which with time reversal keeps every level twofold, so no band's spins are split.", "Coordinates of k are in the reciprocal axes of the conventional cell.", "The remaining notes are on the crystal's structure and ground state.", "The gap of a halide in r²SCAN is typically 25 to 35% too narrow, by our tests."], "structure": {"cell": {"a": 3.924, "c": 30.933}, "sites": [["Na", "3a", 0, 0, 0], ["Tl", "6c", 0, 0, 0.4309], ["F", "3b", 0, 0, 0.5], ["F", "6c", 0, 0, 0.0781], ["F", "6c", 0, 0, 0.2185], ["F", "6c", 0, 0, 0.363]], "relaxed_in": "r²SCAN", "starting_structure": "a calculated one from the Alexandria database"}, "values": {"r²SCAN_gap_without_the_coupling_eV": 2.43, "r²SCAN_gap_with_the_coupling_eV": 2.41, "valence_top_at": "zone-boundary point k = (0.5, 0, 0.5)", "conduction_bottom_at": "Γ", "valence_spin_splitting_meV": 0, "valence_spin_splitting_coefficient_α_eV_Å": 0, "conduction_spin_splitting_meV": 0, "conduction_spin_splitting_coefficient_α_eV_Å": 0}, "ground_state": {"method": "r²SCAN", "program": "dft", "energy_above_hull_meV_per_atom": 28, "magnetic_order": "none"}, "notes_on_the_results": {"notes": ["Without the coupling, neither edge is a threefold level that lies clear of the other bands, so no split-off energy is given."]}, "run_times": {"this_property": ["r²SCAN+SOC single point with band energies (10 atoms, 100 k-points, with a search for the band edges over many further k-points): 5 s on 16 vCPUs (AMD EPYC)."]}}